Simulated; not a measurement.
{"formula": "Tl2Ni(CN)4", "space_group": "P2_1/c", "property": "refractive index and optical absorption", "method": {"name": "r²SCAN by independent particles, moved to HSE06's gap, without excitons, local fields, phonons or spin–orbit coupling", "program": "dft", "known_error": "In our tests on 54 crystals with direct gaps over 1.2 eV, it missed the refractive index measured below the gap by 3% on average, while Abbe numbers were about a quarter too high, and absorption near the edge was often only half the measured."}, "notes": ["The onsets share the error of HSE06's gap. In our tests on eight compounds of Cr, Fe, Co or Ni without moments, HSE06's gap was always wider than the measured one, by 0.5 to 2.3 eV, about as much as it lay above plain r²SCAN's.", "Coordinates of k are in the reciprocal axes of the conventional cell.", "The remaining notes are on the crystal's structure and ground state.", "The gap in r²SCAN is typically 20 to 30% too narrow, by our tests.", "With spin–orbit coupling a gap in r²SCAN is usually too narrow, so it needn't be nearer the real one than the gap without."], "caution": "Some of these results are doubtful; see the notes after them.", "structure": {"cell": {"a": 6.222, "b": 7.143, "c": 9.762, "beta": 112.58}, "sites": [["Tl", "4e", 0.3046, 0.157, 0.5793], ["Ni", "2a", 0, 0, 0], ["C", "4e", 0.0041, 0.4998, 0.6896], ["C", "4e", 0.2521, 0.6586, 0.5605], ["N", "4e", 0.0077, 0.0005, 0.3097], ["N", "4e", 0.4102, 0.739, 0.1003]], "relaxed_in": "r²SCAN", "starting_structure": "a measured one from the Crystallography Open Database"}, "values": {"refractive_index_at_long_wavelengths": 1.99, "electronic_permittivity": 3.96, "refractive_index_at_589_nm": 2.08, "refractive_index_at_589_nm_by_polarisation": {"perpendicular to the bc plane": 2.02, "along c": 2.09, "along b": 2.12}, "birefringence_at_long_wavelengths": 0.074, "birefringence_at_589_nm": 0.095, "abbe_number": 14, "onset_of_direct_absorption_at_1_per_μm_eV": 3.58, "onset_above_band_gap_eV": 0.25, "onset_of_direct_absorption_at_10_per_μm_eV": 3.59, "direct_absorption_at_589_nm_per_μm": 0, "efficiency_of_an_ideal_solar_cell_0.5_μm_thick_by_direct_absorption_percent": 0.9}, "ground_state": {"method": "r²SCAN", "program": "dft", "energy_above_hull_meV_per_atom": 211, "magnetic_order": "none"}, "notes_on_the_results": {"notes": ["Every transition is moved up by 1.01 eV, which makes the least direct gap 3.58 eV, as in HSE06. The band gap in HSE06 is 3.34 eV, and without phonons nothing is absorbed between the two.", "The transition across r²SCAN's least direct gap, at a point near k = (0.05, 0.46, −0.35), is allowed: its Kane energy 2|p|²/m is 1.48 eV, as a mean over polarisations. Several states lie at each end, and the Kane energy is summed over those at one end.", "Up to 11 eV, the mean ε₂, smoothed by 0.1 eV, has peaks of 3.0 at 4.0 eV, 5.7 at 7.1 eV and 5.0 at 7.8 eV.", "Spin–orbit coupling, which is left out, narrows the least direct gap by 0.14 eV, and may move the onsets by as much."]}, "run_times": {"this_property": ["HSE06 single point with band energies (22 atoms, 24 k-points, bands at 6 k-points): 28 s on 16 vCPUs (AMD EPYC).", "r²SCAN single point with independent-particle optics (22 atoms, 54 k-points, 169 bands, k·p interpolation between the k-points): 1.9 min on 4 vCPUs (AMD EPYC).", "r²SCAN single point with independent-particle optics (22 atoms, 54 k-points, 1 k-point for the optics, 49 empty bands): 49 s on 4 vCPUs (AMD EPYC).", "Together these used 18 vCPU-minutes."]}}